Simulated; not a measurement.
{"series": "A free film of a compound in the phase rutile (P4₂/mnm) with (101) faces, 10 layers of cations thick, at its crystal's own lattice, bare", "what_changes": "the compound", "about": "These values are gathered from the members' own records, and the series may have further members that aren't given here. A pair of members is compared in the methods that have both. The methods disagree on it if two put it in opposite orders, each by more than any stated margin, and it's otherwise too close to tell if one is within that margin. Signs are counted likewise. A percentage is null where the mean size is within the margin. Agreement between methods doesn't show that they're right.", "quantities": [{"quantity": "the mean surface energy of its two faces, in J/m²", "methods_and_checks": ["Single points, in VASP unless another code is named, on r²SCAN+rVV10 structures that the learned potential PET-MAD searched, at 0 K with static nuclei. One-shot HSE06 is HSE06's energy and levels on r²SCAN+rVV10's orbitals, without self-consistency. r²SCAN+rVV10's bare surface energies, as means over Wulff shapes, against 17 measured on oxides, nearly all by calorimetry on powders: 28% off on average (our mark is 25%), and 7 are too large in size; the changes between them are 79% off (mark 50%), and 37 of 49 go the right way. This missed our marks. The measurements disagree too: monoclinic ZrO2 has 3.45 J/m² by its heat of solution (Radha et al., 2009), and 1.93 by that of adsorbing water (Drazin and Castro, 2015). r²SCAN+rVV10's shifts of the outer atoms, against 18 from diffraction on TiO2, Al2O3, MgO and ZnO: 64% off on average (our mark is 40%), and 12 are too large in size; 16 of 18 have the right sign. This missed our marks. A search with twice the effort, from another seed, found a lower form, by over 0.02 J/m², in 0 of 40 bare films that keep their phase. The largest gain was 0.00 J/m², or 0% of their mean surface energy. The records give the forms so found, but a film with no such start may have missed as much."], "members": [{"member": "TiO2", "r²SCAN+rVV10": 1.474, "r²SCAN": 1.249, "PBEsol": 1.139, "LDA": 1.374, "one-shot HSE06": 1.112}, {"member": "SnO2", "r²SCAN+rVV10": 1.932, "r²SCAN": 1.722, "PBEsol": 1.555, "LDA": 1.8, "one-shot HSE06": 1.636}, {"member": "GeO2", "r²SCAN+rVV10": 2.064, "r²SCAN": 1.792, "PBEsol": 1.61, "LDA": 1.942, "one-shot HSE06": 1.612}], "agreement": {"margin": 0.02, "all methods": {"on_each_member's_sign": {"agree": 3, "disagree": 0}, "on_each_pair's_order": {"agree": 2, "disagree": 1}}, "r²SCAN against r²SCAN+rVV10": {"on_each_member's_sign": {"agree": 3, "disagree": 0}, "on_each_pair's_order": {"agree": 3, "disagree": 0}, "mean_difference": -0.236, "mean_absolute_difference_as_percent_of_the_mean_size": 12.9, "mean_absolute_difference_in_changes_between_members_as_percent_of_their_mean_size": 10.5}, "PBEsol against r²SCAN+rVV10": {"on_each_member's_sign": {"agree": 3, "disagree": 0}, "on_each_pair's_order": {"agree": 3, "disagree": 0}, "mean_difference": -0.389, "mean_absolute_difference_as_percent_of_the_mean_size": 21.3, "mean_absolute_difference_in_changes_between_members_as_percent_of_their_mean_size": 20.2}, "LDA against r²SCAN+rVV10": {"on_each_member's_sign": {"agree": 3, "disagree": 0}, "on_each_pair's_order": {"agree": 3, "disagree": 0}, "mean_difference": -0.118, "mean_absolute_difference_as_percent_of_the_mean_size": 6.5, "mean_absolute_difference_in_changes_between_members_as_percent_of_their_mean_size": 5.4}, "one-shot HSE06 against r²SCAN+rVV10": {"on_each_member's_sign": {"agree": 3, "disagree": 0}, "on_each_pair's_order": {"agree": 2, "disagree": 1}, "mean_difference": -0.37, "mean_absolute_difference_as_percent_of_the_mean_size": 20.3, "mean_absolute_difference_in_changes_between_members_as_percent_of_their_mean_size": 26.4}}}, {"quantity": "the film's energy over the compound's usual crystal, in meV per cation", "methods_and_checks": ["Single points, in VASP unless another code is named, on r²SCAN+rVV10 structures that the learned potential PET-MAD searched, at 0 K with static nuclei. One-shot HSE06 is HSE06's energy and levels on r²SCAN+rVV10's orbitals, without self-consistency. r²SCAN+rVV10's bare surface energies, as means over Wulff shapes, against 17 measured on oxides, nearly all by calorimetry on powders: 28% off on average (our mark is 25%), and 7 are too large in size; the changes between them are 79% off (mark 50%), and 37 of 49 go the right way. This missed our marks. The measurements disagree too: monoclinic ZrO2 has 3.45 J/m² by its heat of solution (Radha et al., 2009), and 1.93 by that of adsorbing water (Drazin and Castro, 2015). r²SCAN+rVV10's shifts of the outer atoms, against 18 from diffraction on TiO2, Al2O3, MgO and ZnO: 64% off on average (our mark is 40%), and 12 are too large in size; 16 of 18 have the right sign. This missed our marks. A search with twice the effort, from another seed, found a lower form, by over 0.02 J/m², in 0 of 40 bare films that keep their phase. The largest gain was 0.00 J/m², or 0% of their mean surface energy. The records give the forms so found, but a film with no such start may have missed as much."], "members": [{"member": "TiO2", "r²SCAN+rVV10": 229.9, "r²SCAN": 194.8, "PBEsol": 177.6, "LDA": 214.3, "one-shot HSE06": 173.5}, {"member": "SnO2", "r²SCAN+rVV10": 327.7, "r²SCAN": 292.1, "PBEsol": 263.8, "LDA": 305.4, "one-shot HSE06": 277.6}, {"member": "GeO2", "r²SCAN+rVV10": 298.4, "r²SCAN": 259.0, "PBEsol": 232.8, "LDA": 280.7, "one-shot HSE06": 233.1}], "agreement": {"margin": 3.0, "all methods": {"on_each_member's_sign": {"agree": 3, "disagree": 0}, "on_each_pair's_order": {"agree": 3, "disagree": 0}}, "r²SCAN against r²SCAN+rVV10": {"on_each_member's_sign": {"agree": 3, "disagree": 0}, "on_each_pair's_order": {"agree": 3, "disagree": 0}, "mean_difference": -36.7, "mean_absolute_difference_as_percent_of_the_mean_size": 12.9, "mean_absolute_difference_in_changes_between_members_as_percent_of_their_mean_size": 4.4}, "PBEsol against r²SCAN+rVV10": {"on_each_member's_sign": {"agree": 3, "disagree": 0}, "on_each_pair's_order": {"agree": 3, "disagree": 0}, "mean_difference": -60.6, "mean_absolute_difference_as_percent_of_the_mean_size": 21.2, "mean_absolute_difference_in_changes_between_members_as_percent_of_their_mean_size": 13.6}, "LDA against r²SCAN+rVV10": {"on_each_member's_sign": {"agree": 3, "disagree": 0}, "on_each_pair's_order": {"agree": 3, "disagree": 0}, "mean_difference": -18.5, "mean_absolute_difference_as_percent_of_the_mean_size": 6.5, "mean_absolute_difference_in_changes_between_members_as_percent_of_their_mean_size": 6.9}, "one-shot HSE06 against r²SCAN+rVV10": {"on_each_member's_sign": {"agree": 3, "disagree": 0}, "on_each_pair's_order": {"agree": 3, "disagree": 0}, "mean_difference": -57.3, "mean_absolute_difference_as_percent_of_the_mean_size": 20.1, "mean_absolute_difference_in_changes_between_members_as_percent_of_their_mean_size": 15.5}}}, {"quantity": "the film's gap, in eV", "methods_and_checks": ["Single points, in VASP unless another code is named, on r²SCAN+rVV10 structures that the learned potential PET-MAD searched, at 0 K with static nuclei. One-shot HSE06 is HSE06's energy and levels on r²SCAN+rVV10's orbitals, without self-consistency. The crystals' ionisation energies in HSE06, one-shot or self-consistent, against 9 from photoemission on oxides and GaN: 7% off on average (our mark is 10%), and 3 are too large in size; the changes between them are 71% off (mark 50%), and 24 of 27 go the right way. This missed our marks. A search with twice the effort, from another seed, found a lower form, by over 0.02 J/m², in 0 of 40 bare films that keep their phase. The largest gain was 0.00 J/m², or 0% of their mean surface energy. The records give the forms so found, but a film with no such start may have missed as much. One-shot gaps are wider than self-consistent ones by 10% in TiO2, 32% in CeO2, and within 5% of them in our other compounds that had both."], "members": [{"member": "TiO2", "r²SCAN+rVV10": 2.31, "one-shot HSE06": 3.91}, {"member": "SnO2", "r²SCAN+rVV10": 1.37, "one-shot HSE06": 2.42}, {"member": "GeO2", "r²SCAN+rVV10": 2.22, "one-shot HSE06": 3.45}], "agreement": {"margin": 0.05, "one-shot HSE06 against r²SCAN+rVV10": {"on_each_member's_sign": {"agree": 3, "disagree": 0}, "on_each_pair's_order": {"agree": 3, "disagree": 0}, "mean_difference": 1.29, "mean_absolute_difference_as_percent_of_the_mean_size": 65.8, "mean_absolute_difference_in_changes_between_members_as_percent_of_their_mean_size": 58.5}}}, {"quantity": "the crystal's ionisation energy through the film's faces, as their mean, in eV", "methods_and_checks": ["Single points, in VASP unless another code is named, on r²SCAN+rVV10 structures that the learned potential PET-MAD searched, at 0 K with static nuclei. One-shot HSE06 is HSE06's energy and levels on r²SCAN+rVV10's orbitals, without self-consistency. The crystals' ionisation energies in HSE06, one-shot or self-consistent, against 9 from photoemission on oxides and GaN: 7% off on average (our mark is 10%), and 3 are too large in size; the changes between them are 71% off (mark 50%), and 24 of 27 go the right way. This missed our marks. A search with twice the effort, from another seed, found a lower form, by over 0.02 J/m², in 0 of 40 bare films that keep their phase. The largest gain was 0.00 J/m², or 0% of their mean surface energy. The records give the forms so found, but a film with no such start may have missed as much. One-shot gaps are wider than self-consistent ones by 10% in TiO2, 32% in CeO2, and within 5% of them in our other compounds that had both."], "members": [{"member": "TiO2", "r²SCAN+rVV10": 6.9, "one-shot HSE06": 7.59}, {"member": "SnO2", "r²SCAN+rVV10": 7.79, "one-shot HSE06": 8.66}, {"member": "GeO2", "r²SCAN+rVV10": 7.76, "one-shot HSE06": 8.65}], "agreement": {"margin": 0.05, "one-shot HSE06 against r²SCAN+rVV10": {"on_each_member's_sign": {"agree": 3, "disagree": 0}, "on_each_pair's_order": {"agree": 2, "disagree": 0, "too_close_to_tell": 1}, "mean_difference": 0.817, "mean_absolute_difference_as_percent_of_the_mean_size": 10.9, "mean_absolute_difference_in_changes_between_members_as_percent_of_their_mean_size": 22.5}}}, {"quantity": "the mean surface stress, in N/m", "methods_and_checks": ["Single points, in VASP unless another code is named, on r²SCAN+rVV10 structures that the learned potential PET-MAD searched, at 0 K with static nuclei. One-shot HSE06 is HSE06's energy and levels on r²SCAN+rVV10's orbitals, without self-consistency. It hasn't been checked against measurements. A search with twice the effort, from another seed, found a lower form, by over 0.02 J/m², in 0 of 40 bare films that keep their phase. The largest gain was 0.00 J/m², or 0% of their mean surface energy. The records give the forms so found, but a film with no such start may have missed as much."], "members": [{"member": "TiO2", "r²SCAN+rVV10": 0.31}, {"member": "SnO2", "r²SCAN+rVV10": 3.12}, {"member": "GeO2", "r²SCAN+rVV10": 1.15}]}]}